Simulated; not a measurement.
{"material": "amorphous Al₁O₀.₆N₀.₆ on GaAs", "family": "amorphous insulators on silicon, germanium and other cubic channels", "design": {"channel": "GaAs", "host": "Al", "guest": "Al", "share": 0.5, "nitrogen": 0.5}, "what": "one periodic stack of amorphous Al₁O₀.₆N₀.₆ and GaAs(001), with two interfaces", "formula": "Al77Ga48As40N51O51", "method": "A stack is periodic, with two abrupt interfaces on GaAs(001), and has no native oxide, interlayer, hydrogen or fixed charge. Both of the channel's faces end in Ga. The insulator has just enough extra anions to take the electrons of the faces' cut bonds. The insulator was melted and quenched between the faces by the learned potential PET-MAD, with every mass set to 25 u, under restraints that keep the channel whole, its back bonds free of anions, the anions apart and the film unpolarised. Then r²SCAN relaxed it for up to about eight steps at one k-point, with the channel's inner planes held, and lined up the two sides by the potentials at their atoms. The insulator's edges are medians over 6 cells of the glass alone, which PET-MAD quenched and r²SCAN relaxed. They are from PBE0 with 1/ε∞ of exact exchange, in one snapshot of PET-MAD's zero-point and 300 K vibrations. The channel's edges are HSE06's at r²SCAN's lattice, with the valence edge raised as spin–orbit coupling raises r²SCAN's. The code is our DFT code, but for the channel's lattice and spin–orbit shift and the glass's ε∞, which are VASP's.", "check_against_measurements": {"summary": "This method failed its check, against internal photoemission from one group on 12 channels and photoemission from seven groups on silicon. Between channels, a change in the insulator's conduction edge over the channel's valence edge was 0.68 eV off (root mean square), where 0.5 was allowed and predicting no change gives 0.70. A change of insulator was 0.69 eV off for electrons, against 0.64, and 0.87 for holes, against 0.92. Without silica, both were about twice as far off as predicting no change. Against internal photoemission, the conduction edges of insulators other than silica lay 0.5 eV too low on silicon, on average, and 0.5 eV too high on germanium. Barriers for holes were 0.7 eV too high on average, and Al₂O₃'s and HfO₂'s on silicon 0.9 to 2.3 eV too high. Nine of the alloy channels weren't compared, SiGe among them. The channel's gap, which the barrier for electrons subtracts, is unchecked, as are the density, the permittivity and the bonds.", "properties": {}}, "caveats": ["The potential feels no long-range field, and it sets where the ions near the interface end up, and so the interface's dipole. Melting eight pairs again in r²SCAN moved their mean barriers by up to 0.7 eV, and the standard errors leave that out.", "A stack has a gap if r²SCAN gives it over 0.3 eV at its one k-point. The others are averaged in, and the mean is unsound if they are the majority.", "By our own rule, a cell is partly crystallised if its cations' strongest Bragg peak is over half a perfect crystal's. Glassy ones have 0.15 to 0.4 of it, and some lie between.", "The hybrid's gaps of these glasses can miss those of real films by about 2 eV either way. Silica's is 9.9 eV against a measured 8.9 (Afanas'ev and Stesmans, 2000)."], "against_photoemission": "This very pair wasn't compared. In the check's Al₂O₃ on GaAs, the insulator's conduction edge over the channel's valence edge is 0.12 eV below one group's measured value, and the barrier for holes is 1.19 eV above what follows from that group's gap of the insulator. Nitrogen moves the valence edge, and this design may miss by another amount.", "this_stack": {"electron_barrier_ev": 1.329, "hole_barrier_ev": 2.138, "r2scan_gap_at_one_k_point_ev": 1.394}, "mean_of_all_stacks": {"electron_barrier_ev": 1.253, "hole_barrier_ev": 2.214, "percent_with_a_gap": 90.0}, "partly_crystallised": false, "strongest_bragg_peak_of_the_cations": 0.181, "mean_atom_of_the_channel_faces": {"bonds_to_insulator_anions": 1.688, "bonds_to_insulator_cations": 0.188, "bonds_along_the_face": 0.0, "share_with_under_four_bonds": 0.312}, "largest_force_left_ev_angstrom": 0.029, "quench_ps": 13.8, "structure_from_learned_potential": {"lattice_angstrom": [[11.336, 0.0, 0.0], [0.0, 11.336, 0.0], [0.0, 0.0, 32.671]], "sites_fractional": [["Ga", 0.9653, 0.9926, 0.4435], ["Ga", 0.2429, 0.3163, 0.4369], ["Ga", 0.9564, 0.4788, 0.4164], ["Ga", 0.2481, 0.759, 0.429], ["Ga", 0.4788, 0.0019, 0.4345], ["Ga", 0.7692, 0.2706, 0.4282], ["Ga", 0.4814, 0.4867, 0.44], ["Ga", 0.7515, 0.7885, 0.4483], ["As", 0.1227, 0.3892, 0.3821], ["As", 0.3564, 0.1403, 0.3975], ["As", 0.109, 0.8823, 0.3929], ["As", 0.3843, 0.6311, 0.3918], ["As", 0.6135, 0.3761, 0.3916], ["As", 0.8789, 0.1239, 0.3898], ["As", 0.6189, 0.8807, 0.394], ["As", 0.857, 0.6489, 0.3927], ["Ga", 0.9994, 0.2451, 0.3454], ["Ga", 0.2424, 0.001, 0.3497], ["Ga", 0.9979, 0.7509, 0.3477], ["Ga", 0.2603, 0.5124, 0.3451], ["Ga", 0.4981, 0.2482, 0.3484], ["Ga", 0.7505, 0.0013, 0.348], ["Ga", 0.5044, 0.753, 0.3471], ["Ga", 0.7422, 0.504, 0.3492], ["As", 0.125, 0.125, 0.3036], ["As", 0.375, 0.375, 0.3036], ["As", 0.125, 0.625, 0.3036], ["As", 0.375, 0.875, 0.3036], ["As", 0.625, 0.125, 0.3036], ["As", 0.875, 0.375, 0.3036], ["As", 0.625, 0.625, 0.3036], ["As", 0.875, 0.875, 0.3036], ["Ga", 0.0, 0.0, 0.2602], ["Ga", 0.25, 0.25, 0.2602], ["Ga", 0.0, 0.5, 0.2602], ["Ga", 0.25, 0.75, 0.2602], ["Ga", 0.5, 0.0, 0.2602], ["Ga", 0.75, 0.25, 0.2602], ["Ga", 0.5, 0.5, 0.2602], ["Ga", 0.75, 0.75, 0.2602], ["As", 0.125, 0.375, 0.2169], ["As", 0.375, 0.125, 0.2169], ["As", 0.125, 0.875, 0.2169], ["As", 0.375, 0.625, 0.2169], ["As", 0.625, 0.375, 0.2169], ["As", 0.875, 0.125, 0.2169], ["As", 0.625, 0.875, 0.2169], ["As", 0.875, 0.625, 0.2169], ["Ga", 0.0, 0.25, 0.1735], ["Ga", 0.25, 0.0, 0.1735], ["Ga", 0.0, 0.75, 0.1735], ["Ga", 0.25, 0.5, 0.1735], ["Ga", 0.5, 0.25, 0.1735], ["Ga", 0.75, 0.0, 0.1735], ["Ga", 0.5, 0.75, 0.1735], ["Ga", 0.75, 0.5, 0.1735], ["As", 0.125, 0.125, 0.1301], ["As", 0.375, 0.375, 0.1301], ["As", 0.125, 0.625, 0.1301], ["As", 0.375, 0.875, 0.1301], ["As", 0.625, 0.125, 0.1301], ["As", 0.875, 0.375, 0.1301], ["As", 0.625, 0.625, 0.1301], ["As", 0.875, 0.875, 0.1301], ["Ga", 0.0021, 0.9983, 0.0835], ["Ga", 0.2592, 0.2417, 0.0899], ["Ga", 0.9935, 0.509, 0.0905], ["Ga", 0.2519, 0.7564, 0.083], ["Ga", 0.4994, 0.9952, 0.083], ["Ga", 0.7529, 0.2469, 0.0872], ["Ga", 0.5025, 0.5018, 0.0867], ["Ga", 0.7511, 0.757, 0.0843], ["As", 0.1172, 0.366, 0.0568], ["As", 0.386, 0.1397, 0.0413], ["As", 0.1475, 0.902, 0.0366], ["As", 0.3933, 0.6323, 0.0382], ["As", 0.6414, 0.3855, 0.047], ["As", 0.8809, 0.1331, 0.04], ["As", 0.6277, 0.8716, 0.0327], ["As", 0.893, 0.6422, 0.044], ["Ga", 0.0161, 0.2712, 0.9998], ["Ga", 0.2547, 0.0864, 0.9854], ["Ga", 0.042, 0.7527, 0.0004], ["Ga", 0.2442, 0.4929, 0.0223], ["Ga", 0.5208, 0.2711, 0.0007], ["Ga", 0.7075, 0.0639, 0.0028], ["Ga", 0.5754, 0.69, 0.9844], ["Ga", 0.789, 0.4937, 0.0045], ["N", 0.7405, 0.7395, 0.5033], ["O", 0.6968, 0.8697, 0.6957], ["Al", 0.4572, 0.1593, 0.728], ["Al", 0.2673, 0.4353, 0.8545], ["Al", 0.2747, 0.1226, 0.5745], ["Al", 0.7675, 0.4361, 0.6472], ["Al", 0.5493, 0.4135, 0.5716], ["N", 0.2694, 0.8384, 0.485], ["Al", 0.2875, 0.963, 0.691], ["O", 0.1592, 0.6268, 0.454], ["N", 0.5699, 0.3291, 0.744], ["Al", 0.7757, 0.0361, 0.5774], ["N", 0.7918, 0.3299, 0.5287], ["Al", 0.6193, 0.6355, 0.5126], ["O", 0.4007, 0.347, 0.9614], ["O", 0.162, 0.6881, 0.7918], ["Al", 0.4964, 0.5959, 0.6539], ["Al", 0.1252, 0.0669, 0.8196], ["Al", 0.1278, 0.2122, 0.9151], ["Al", 0.6687, 0.2201, 0.9191], ["O", 0.122, 0.3737, 0.4814], ["N", 0.3978, 0.3804, 0.8236], ["Al", 0.9564, 0.3702, 0.4989], ["N", 0.4484, 0.4663, 0.6861], ["Al", 0.1506, 0.5451, 0.7702], ["Al", 0.9398, 0.8025, 0.6143], ["Al", 0.8933, 0.3705, 0.9241], ["N", 0.6603, 0.5543, 0.5618], ["O", 0.4626, 0.6876, 0.5234], ["O", 0.8867, 0.0323, 0.8407], ["N", 0.2877, 0.5709, 0.8955], ["N", 0.1235, 0.4923, 0.6061], ["Al", 0.7681, 0.8242, 0.8016], ["Al", 0.2893, 0.4421, 0.9342], ["O", 0.9718, 0.2395, 0.9162], ["N", 0.1616, 0.1075, 0.6941], ["Al", 0.6689, 0.239, 0.5159], ["Al", 0.4975, 0.7344, 0.7981], ["O", 0.7744, 0.1225, 0.897], ["O", 0.1659, 0.1661, 0.6109], ["Al", 0.2087, 0.5065, 0.4857], ["Al", 0.7558, 0.9888, 0.8688], ["N", 0.249, 0.3226, 0.8976], ["N", 0.7864, 0.6434, 0.7318], ["O", 0.4968, 0.1916, 0.6761], ["O", 0.496, 0.5845, 0.7767], ["O", 0.3396, 0.2637, 0.739], ["N", 0.63, 0.1745, 0.9717], ["N", 0.3696, 0.0006, 0.8518], ["N", 0.2057, 0.6066, 0.5322], ["O", 0.7561, 0.6306, 0.8959], ["Al", 0.6088, 0.8009, 0.8857], ["Al", 0.473, 0.053, 0.8922], ["N", 0.3838, 0.4446, 0.5679], ["N", 0.5155, 0.2172, 0.8934], ["N", 0.1086, 0.9097, 0.8019], ["N", 0.1361, 0.1896, 0.971], ["Al", 0.0497, 0.7683, 0.8194], ["N", 0.3343, 0.0749, 0.9313], ["N", 0.9144, 0.2886, 0.8382], ["O", 0.6307, 0.7826, 0.7753], ["Al", 0.0727, 0.8299, 0.6849], ["Al", 0.8742, 0.8344, 0.5173], ["O", 0.0937, 0.0768, 0.4738], ["Al", 0.2781, 0.4666, 0.6153], ["Al", 0.1599, 0.6981, 0.9034], ["O", 0.5933, 0.5442, 0.472], ["N", 0.0284, 0.8304, 0.4992], ["N", 0.6659, 0.0821, 0.5391], ["O", 0.908, 0.7434, 0.7981], ["Al", 0.686, 0.0224, 0.4858], ["O", 0.7816, 0.7778, 0.6223], ["N", 0.7231, 0.2984, 0.673], ["O", 0.8634, 0.9135, 0.5649], ["N", 0.3817, 0.6461, 0.6138], ["O", 0.9018, 0.3211, 0.7437], ["O", 0.4327, 0.8909, 0.5621], ["Al", 0.3596, 0.6067, 0.5573], ["Al", 0.3564, 0.8396, 0.8481], ["O", 0.2389, 0.8313, 0.8874], ["Al", 0.0078, 0.0393, 0.6852], ["Al", 0.1621, 0.1835, 0.7453], ["Al", 0.7927, 0.2353, 0.7196], ["O", 0.3608, 0.9289, 0.6447], ["N", 0.8514, 0.0996, 0.6933], ["Al", 0.3921, 0.0065, 0.7905], ["Al", 0.2186, 0.8206, 0.7659], ["N", 0.0312, 0.1262, 0.7764], ["Al", 0.6786, 0.6681, 0.6048], ["Al", 0.2421, 0.0007, 0.8899], ["O", 0.5947, 0.9598, 0.898], ["Al", 0.9975, 0.4371, 0.6314], ["N", 0.9747, 0.9124, 0.7194], ["Al", 0.1604, 0.2358, 0.6585], ["Al", 0.7802, 0.3892, 0.8459], ["N", 0.4954, 0.1355, 0.786], ["O", 0.6793, 0.1728, 0.4656], ["N", 0.5146, 0.9652, 0.4895], ["Al", 0.562, 0.3397, 0.6879], ["Al", 0.0383, 0.5239, 0.9521], ["N", 0.7344, 0.8389, 0.8541], ["Al", 0.9182, 0.6257, 0.7006], ["N", 0.8624, 0.4113, 0.6016], ["Al", 0.0657, 0.5797, 0.5641], ["Al", 0.5234, 0.3555, 0.8631], ["N", 0.6374, 0.3593, 0.8229], ["Al", 0.5393, 0.1611, 0.6237], ["O", 0.9546, 0.507, 0.5292], ["O", 0.762, 0.1779, 0.7706], ["Al", 0.8962, 0.6153, 0.8744], ["O", 0.1439, 0.457, 0.8198], ["O", 0.2535, 0.1337, 0.793], ["O", 0.2657, 0.3535, 0.6565], ["Al", 0.6732, 0.5191, 0.9192], ["Al", 0.8789, 0.5969, 0.7761], ["O", 0.5345, 0.3148, 0.5263], ["Al", 0.975, 0.968, 0.7729], ["O", 0.0336, 0.7058, 0.8682], ["N", 0.8891, 0.3673, 0.4486], ["N", 0.7403, 0.3706, 0.9047], ["O", 0.8116, 0.9452, 0.7711], ["Al", 0.1253, 0.1737, 0.5166], ["O", 0.5279, 0.7212, 0.9295], ["Al", 0.4163, 0.8351, 0.51], ["Al", 0.4443, 0.627, 0.8934], ["Al", 0.659, 0.7333, 0.7237], ["Al", 0.8083, 0.4777, 0.5524], ["Al", 0.5134, 0.0226, 0.5468], ["Al", 0.7874, 0.1543, 0.6459], ["N", 0.6653, 0.5579, 0.9734], ["Al", 0.5323, 0.4337, 0.7869], ["O", 0.5745, 0.3104, 0.6106], ["Al", 0.6255, 0.2318, 0.7856], ["Al", 0.37, 0.2434, 0.7946], ["Al", 0.4292, 0.5796, 0.7275], ["O", 0.9005, 0.4912, 0.6733], ["O", 0.2831, 0.5289, 0.7395], ["N", 0.822, 0.9406, 0.4705], ["Al", 0.1412, 0.9447, 0.5035], ["N", 0.8711, 0.5214, 0.8266], ["N", 0.113, 0.0935, 0.8751], ["N", 0.152, 0.0354, 0.5505], ["O", 0.9849, 0.7166, 0.6637], ["N", 0.4823, 0.7355, 0.8541], ["O", 0.0287, 0.3189, 0.6659], ["N", 0.9267, 0.4155, 0.9779], ["O", 0.5692, 0.7826, 0.6215], ["O", 0.6548, 0.5562, 0.6437], ["O", 0.2762, 0.2237, 0.5296], ["Al", 0.4131, 0.8168, 0.6134], ["N", 0.3677, 0.8375, 0.7901], ["Al", 0.0053, 0.4, 0.7156], ["O", 0.01, 0.2586, 0.5354], ["N", 0.9884, 0.4859, 0.8988], ["Al", 0.6737, 0.8858, 0.6423], ["Al", 0.3742, 0.2354, 0.9225], ["Al", 0.002, 0.4296, 0.8439], ["O", 0.4329, 0.1169, 0.5834], ["Al", 0.0472, 0.0504, 0.5968], ["N", 0.8904, 0.1373, 0.5998], ["O", 0.9808, 0.7031, 0.5764], ["O", 0.5176, 0.6872, 0.7012], ["N", 0.0755, 0.6825, 0.9522], ["Al", 0.9282, 0.1511, 0.8729], ["Al", 0.9084, 0.2219, 0.7877], ["O", 0.1464, 0.3424, 0.7326], ["N", 0.0271, 0.9366, 0.6372], ["Al", 0.3789, 0.3431, 0.5221], ["Al", 0.147, 0.7243, 0.4983], ["Al", 0.2986, 0.3924, 0.7089], ["O", 0.5296, 0.493, 0.893], ["N", 0.6686, 0.0441, 0.6249], ["N", 0.0111, 0.5489, 0.742], ["Al", 0.8167, 0.9521, 0.7173], ["N", 0.3466, 0.4161, 0.4705], ["O", 0.1817, 0.4738, 0.9701], ["Al", 0.8877, 0.2731, 0.5703], ["O", 0.383, 0.0211, 0.7303], ["N", 0.2136, 0.8318, 0.7109]]}, "structure_after_r2scan": {"lattice_angstrom": [[11.336, 0.0, 0.0], [0.0, 11.336, 0.0], [0.0, 0.0, 32.671]], "sites_fractional": [["Ga", 0.9613, 0.9868, 0.4406], ["Ga", 0.2404, 0.3005, 0.436], ["Ga", 0.9565, 0.4715, 0.4178], ["Ga", 0.2412, 0.7458, 0.4298], ["Ga", 0.4771, 0.9929, 0.4347], ["Ga", 0.7637, 0.2623, 0.4288], ["Ga", 0.4774, 0.474, 0.4401], ["Ga", 0.7493, 0.7758, 0.4464], ["As", 0.1225, 0.3842, 0.3824], ["As", 0.3539, 0.1322, 0.3978], ["As", 0.1056, 0.8739, 0.3931], ["As", 0.3824, 0.625, 0.3927], ["As", 0.6109, 0.3698, 0.3915], ["As", 0.876, 0.1214, 0.3888], ["As", 0.6178, 0.8757, 0.3933], ["As", 0.856, 0.6409, 0.3929], ["Ga", 0.9982, 0.244, 0.3453], ["Ga", 0.239, 0.9955, 0.3498], ["Ga", 0.9943, 0.7459, 0.3474], ["Ga", 0.2577, 0.5094, 0.3456], ["Ga", 0.4949, 0.2444, 0.3481], ["Ga", 0.7479, 0.9983, 0.3476], ["Ga", 0.5006, 0.7493, 0.3473], ["Ga", 0.7398, 0.4997, 0.3493], ["As", 0.125, 0.125, 0.3036], ["As", 0.375, 0.375, 0.3036], ["As", 0.125, 0.625, 0.3036], ["As", 0.375, 0.875, 0.3036], ["As", 0.625, 0.125, 0.3036], ["As", 0.875, 0.375, 0.3036], ["As", 0.625, 0.625, 0.3036], ["As", 0.875, 0.875, 0.3036], ["Ga", 0.0, 0.0, 0.2602], ["Ga", 0.25, 0.25, 0.2602], ["Ga", 0.0, 0.5, 0.2602], ["Ga", 0.25, 0.75, 0.2602], ["Ga", 0.5, 0.0, 0.2602], ["Ga", 0.75, 0.25, 0.2602], ["Ga", 0.5, 0.5, 0.2602], ["Ga", 0.75, 0.75, 0.2602], ["As", 0.125, 0.375, 0.2169], ["As", 0.375, 0.125, 0.2169], ["As", 0.125, 0.875, 0.2169], ["As", 0.375, 0.625, 0.2169], ["As", 0.625, 0.375, 0.2169], ["As", 0.875, 0.125, 0.2169], ["As", 0.625, 0.875, 0.2169], ["As", 0.875, 0.625, 0.2169], ["Ga", 0.0, 0.25, 0.1735], ["Ga", 0.25, 0.0, 0.1735], ["Ga", 0.0, 0.75, 0.1735], ["Ga", 0.25, 0.5, 0.1735], ["Ga", 0.5, 0.25, 0.1735], ["Ga", 0.75, 0.0, 0.1735], ["Ga", 0.5, 0.75, 0.1735], ["Ga", 0.75, 0.5, 0.1735], ["As", 0.125, 0.125, 0.1301], ["As", 0.375, 0.375, 0.1301], ["As", 0.125, 0.625, 0.1301], ["As", 0.375, 0.875, 0.1301], ["As", 0.625, 0.125, 0.1301], ["As", 0.875, 0.375, 0.1301], ["As", 0.625, 0.625, 0.1301], ["As", 0.875, 0.875, 0.1301], ["Ga", 0.0044, 0.9948, 0.0835], ["Ga", 0.2617, 0.2388, 0.09], ["Ga", 0.9953, 0.5065, 0.0902], ["Ga", 0.2528, 0.7547, 0.0827], ["Ga", 0.5025, 0.9913, 0.0831], ["Ga", 0.7549, 0.2429, 0.0877], ["Ga", 0.5046, 0.4985, 0.0867], ["Ga", 0.7514, 0.7552, 0.084], ["As", 0.1157, 0.3593, 0.0569], ["As", 0.3853, 0.1315, 0.0415], ["As", 0.1454, 0.8927, 0.0347], ["As", 0.3935, 0.625, 0.0367], ["As", 0.64, 0.3768, 0.0473], ["As", 0.8808, 0.1262, 0.0407], ["As", 0.6241, 0.862, 0.0326], ["As", 0.8895, 0.6334, 0.0428], ["Ga", 0.0179, 0.2585, 0.0003], ["Ga", 0.2516, 0.0669, 0.9868], ["Ga", 0.0403, 0.7364, 0.9997], ["Ga", 0.243, 0.4846, 0.0216], ["Ga", 0.5203, 0.2601, 0.0009], ["Ga", 0.7062, 0.052, 0.0046], ["Ga", 0.569, 0.6673, 0.9836], ["Ga", 0.788, 0.479, 0.004], ["N", 0.7346, 0.7275, 0.5015], ["O", 0.6954, 0.8457, 0.6957], ["Al", 0.4548, 0.1351, 0.7276], ["Al", 0.2663, 0.4106, 0.8545], ["Al", 0.2713, 0.1003, 0.5738], ["Al", 0.7653, 0.412, 0.6468], ["Al", 0.549, 0.391, 0.5702], ["N", 0.2648, 0.8194, 0.4853], ["Al", 0.2852, 0.9384, 0.6908], ["O", 0.1561, 0.6089, 0.4541], ["N", 0.5643, 0.3046, 0.7447], ["Al", 0.7725, 0.0139, 0.5766], ["N", 0.7901, 0.3089, 0.5276], ["Al", 0.6181, 0.6188, 0.5119], ["O", 0.4003, 0.3285, 0.9609], ["O", 0.1601, 0.6626, 0.7914], ["Al", 0.4947, 0.5724, 0.6536], ["Al", 0.1228, 0.0419, 0.8201], ["Al", 0.1266, 0.1893, 0.9156], ["Al", 0.6668, 0.1984, 0.9197], ["O", 0.1198, 0.3543, 0.4807], ["N", 0.3966, 0.3555, 0.8238], ["Al", 0.955, 0.35, 0.4982], ["N", 0.4469, 0.4426, 0.686], ["Al", 0.1492, 0.5192, 0.77], ["Al", 0.9388, 0.7782, 0.6146], ["Al", 0.893, 0.3473, 0.9243], ["N", 0.6596, 0.5346, 0.5608], ["O", 0.4597, 0.6667, 0.5226], ["O", 0.887, 0.0015, 0.8442], ["N", 0.2864, 0.5464, 0.8951], ["N", 0.1222, 0.4646, 0.6057], ["Al", 0.7653, 0.8018, 0.8025], ["Al", 0.2867, 0.4189, 0.9341], ["O", 0.9697, 0.2148, 0.9167], ["N", 0.1593, 0.082, 0.6941], ["Al", 0.6658, 0.2187, 0.5151], ["Al", 0.4954, 0.7112, 0.7975], ["O", 0.7706, 0.0984, 0.8979], ["O", 0.164, 0.1413, 0.6109], ["Al", 0.2062, 0.4876, 0.4852], ["Al", 0.7538, 0.963, 0.8709], ["N", 0.2478, 0.299, 0.8977], ["N", 0.7851, 0.6181, 0.732], ["O", 0.4947, 0.1696, 0.6757], ["O", 0.4936, 0.5597, 0.7767], ["O", 0.336, 0.2382, 0.7389], ["N", 0.6311, 0.1634, 0.9733], ["N", 0.3676, 0.9768, 0.852], ["N", 0.2046, 0.5845, 0.5324], ["O", 0.7652, 0.6025, 0.8967], ["Al", 0.5969, 0.7842, 0.8856], ["Al", 0.4693, 0.0312, 0.8926], ["N", 0.3831, 0.4221, 0.5677], ["N", 0.5135, 0.194, 0.8938], ["N", 0.1078, 0.8845, 0.8015], ["N", 0.136, 0.1733, 0.9718], ["Al", 0.0486, 0.7435, 0.8194], ["N", 0.3322, 0.0532, 0.932], ["N", 0.9125, 0.2609, 0.8384], ["O", 0.6292, 0.7586, 0.7753], ["Al", 0.0711, 0.8051, 0.6847], ["Al", 0.871, 0.8196, 0.5152], ["O", 0.0894, 0.0567, 0.4732], ["Al", 0.2766, 0.4398, 0.6147], ["Al", 0.1607, 0.6747, 0.9034], ["O", 0.5932, 0.5265, 0.4715], ["N", 0.0256, 0.8075, 0.4999], ["N", 0.6637, 0.0618, 0.5382], ["O", 0.9048, 0.7184, 0.7995], ["Al", 0.6847, 0.0038, 0.4847], ["O", 0.7806, 0.7558, 0.6221], ["N", 0.7203, 0.2754, 0.6733], ["O", 0.8611, 0.8931, 0.5637], ["N", 0.3815, 0.624, 0.6137], ["O", 0.9007, 0.2959, 0.7434], ["O", 0.4311, 0.8691, 0.5617], ["Al", 0.3586, 0.5849, 0.5574], ["Al", 0.3518, 0.8161, 0.8475], ["O", 0.2374, 0.8087, 0.8876], ["Al", 0.0057, 0.0145, 0.6843], ["Al", 0.1605, 0.1588, 0.7453], ["Al", 0.7916, 0.2107, 0.7191], ["O", 0.3584, 0.9051, 0.6444], ["N", 0.8486, 0.0749, 0.6927], ["Al", 0.3902, 0.9822, 0.7903], ["Al", 0.2171, 0.7954, 0.7656], ["N", 0.0293, 0.1007, 0.7766], ["Al", 0.6775, 0.646, 0.6044], ["Al", 0.2412, 0.9776, 0.8907], ["O", 0.5898, 0.9387, 0.9003], ["Al", 0.9952, 0.4107, 0.6309], ["N", 0.973, 0.8886, 0.7187], ["Al", 0.1587, 0.2105, 0.6584], ["Al", 0.7791, 0.3635, 0.846], ["N", 0.4927, 0.1106, 0.7857], ["O", 0.6758, 0.155, 0.4645], ["N", 0.5107, 0.9465, 0.489], ["Al", 0.5602, 0.3171, 0.6889], ["Al", 0.0374, 0.5031, 0.9518], ["N", 0.7248, 0.8161, 0.8546], ["Al", 0.9158, 0.6004, 0.7006], ["N", 0.8593, 0.3877, 0.6011], ["Al", 0.0654, 0.5552, 0.5643], ["Al", 0.5222, 0.3317, 0.8633], ["N", 0.6361, 0.3343, 0.8229], ["Al", 0.5369, 0.1389, 0.623], ["O", 0.9539, 0.4849, 0.5293], ["O", 0.7594, 0.1544, 0.7701], ["Al", 0.9009, 0.5868, 0.8738], ["O", 0.1433, 0.4301, 0.8194], ["O", 0.251, 0.1093, 0.7933], ["O", 0.2647, 0.3277, 0.6564], ["Al", 0.6745, 0.4969, 0.9186], ["Al", 0.878, 0.5723, 0.7762], ["O", 0.5317, 0.2951, 0.5244], ["Al", 0.9758, 0.9421, 0.772], ["O", 0.0349, 0.6803, 0.8682], ["N", 0.8863, 0.3571, 0.4482], ["N", 0.7399, 0.3468, 0.9047], ["O", 0.8124, 0.9205, 0.7715], ["Al", 0.1236, 0.1534, 0.5155], ["O", 0.5227, 0.6993, 0.9288], ["Al", 0.4132, 0.8152, 0.5095], ["Al", 0.4425, 0.6025, 0.8928], ["Al", 0.6581, 0.7088, 0.7239], ["Al", 0.807, 0.4563, 0.5518], ["Al", 0.5114, 0.0011, 0.546], ["Al", 0.7842, 0.1309, 0.6453], ["N", 0.6621, 0.5383, 0.9725], ["Al", 0.5294, 0.4088, 0.7875], ["O", 0.5771, 0.2844, 0.6078], ["Al", 0.6228, 0.2069, 0.7855], ["Al", 0.3681, 0.2187, 0.7944], ["Al", 0.4273, 0.5548, 0.7273], ["O", 0.8993, 0.4659, 0.6731], ["O", 0.2817, 0.503, 0.7394], ["N", 0.8231, 0.9265, 0.4687], ["Al", 0.1353, 0.9234, 0.5028], ["N", 0.8727, 0.4934, 0.8262], ["N", 0.1121, 0.0699, 0.8757], ["N", 0.1484, 0.0152, 0.5495], ["O", 0.9824, 0.6925, 0.6641], ["N", 0.477, 0.7119, 0.8534], ["O", 0.0266, 0.2932, 0.6656], ["N", 0.9254, 0.3987, 0.9776], ["O", 0.5685, 0.7605, 0.6212], ["O", 0.6534, 0.5332, 0.643], ["O", 0.2742, 0.2024, 0.529], ["Al", 0.4125, 0.7937, 0.6131], ["N", 0.3659, 0.8142, 0.7897], ["Al", 0.003, 0.376, 0.7151], ["O", 0.0067, 0.2361, 0.5342], ["N", 0.9918, 0.4588, 0.8982], ["Al", 0.6726, 0.8632, 0.6421], ["Al", 0.3728, 0.2134, 0.9233], ["Al", 0.002, 0.4008, 0.8436], ["O", 0.4296, 0.0944, 0.5828], ["Al", 0.0443, 0.0265, 0.5957], ["N", 0.8875, 0.115, 0.5993], ["O", 0.9824, 0.6769, 0.5784], ["O", 0.5166, 0.6622, 0.7013], ["N", 0.0769, 0.6615, 0.9525], ["Al", 0.926, 0.1252, 0.8738], ["Al", 0.9064, 0.1971, 0.7874], ["O", 0.1435, 0.3178, 0.7323], ["N", 0.025, 0.9126, 0.6365], ["Al", 0.3762, 0.3226, 0.5211], ["Al", 0.1438, 0.7035, 0.4995], ["Al", 0.2968, 0.3672, 0.7087], ["O", 0.5312, 0.4712, 0.892], ["N", 0.6661, 0.0215, 0.6243], ["N", 0.0095, 0.5244, 0.7418], ["Al", 0.815, 0.9281, 0.7175], ["N", 0.3439, 0.3994, 0.4699], ["O", 0.1806, 0.453, 0.9699], ["Al", 0.8849, 0.2501, 0.5692], ["O", 0.3805, 0.9975, 0.7297], ["N", 0.2119, 0.8064, 0.7104]]}, "definitions": "The barrier for holes is the channel's valence edge less the insulator's, and that for electrons is the insulator's conduction edge less the channel's. By our own rule, the glass's valence edge passes over one filled level for every 20 anions, which in oxides usually puts it 0.2 to 0.7 eV under the highest, and with nitrogen can put it further. Its conduction edge passes over up to as many empty levels that are spread over fewer than ten atoms.", "run_times": ["r²SCAN and HSE06 on the channel's crystal in our DFT code (8 atoms): 46 s on 16 vCPUs (Intel Xeon).", "melt, quench and vibrations of the glass with PET-MAD, 6 runs (132 atoms): 2,852 to 2,933 s each on 4 vCPUs (AMD EPYC).", "r²SCAN relaxation of the glass in our DFT code, 6 runs (132 atoms): 133 to 817 s each on 16 vCPUs (AMD EPYC, Intel Xeon).", "levels of the glass in our DFT code, once with HSE06 and twice with dielectric-dependent PBE0, 6 runs (132 atoms): 118 to 254 s each on 16 vCPUs (AMD EPYC, Intel Xeon).", "melt and quench of the insulator on the channel with PET-MAD, 10 runs (267 atoms): 627 to 1,463 s each on 16 vCPUs (AMD EPYC, Intel Xeon).", "r²SCAN relaxation of the stack in our DFT code, 10 runs (267 atoms): 182 to 587 s each on 16 vCPUs (AMD EPYC, Intel Xeon)."]}